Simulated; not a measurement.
{"formula": "AlN", "space_group": "P6_3mc", "property": "point defect", "of": {"defect": "Mg on Al's site"}, "method": {"name": "r²SCAN supercell at one k-point, searched from several starting structures in PBEsol, corrected for its size, and set against HSE06's band edges, with the energies of the states that are stable or nearly so from a larger supercell of 156 atoms", "program": "VASP 6.6.1, with our DFT code for the band edges and the permittivity, and pydefect 0.10.1 for the correction", "known_error": "Twenty-four acceptors' levels were 0.26 eV from measured ones on average, and mostly too deep, and localised holes were up to 0.8 eV too deep; formation energies were 0.5 eV off for Schottky and Frenkel pairs, nearly all in halides, and a like calculation of neutral oxygen vacancies was 0.8 eV off; those tests had no larger supercell, with which 21 acceptors' error fell from 0.22 to 0.16 eV."}, "notes": ["Charges from +1 to −1 were calculated, in a supercell of 64 atoms whose images lie 9.6 Å apart. There, at one mean-value k-point, away from Γ, VASP relaxed eleven defect structures with PBEsol, and then, with r²SCAN, the best at each charge that the defect held. A relaxation stops, often at its first step in the second functional, once it is predicted to gain under 4 meV more in the first or 8 meV in the second, and that gain is counted. One that runs out of steps may have up to 50 meV left. The size correction (after Kumagai and Oba) uses a static permittivity of 7.7 to 9.1 by axis.", "The remaining notes are on the crystal's structure and ground state.", "The gap in r²SCAN is typically 20 to 30% too narrow, by our tests."], "caution": "Some of these results are doubtful; see the notes after them.", "structure": {"cell": {"a": 3.107, "c": 4.979}, "sites": [["Al", "2b", "1/3", "2/3", 0], ["N", "2b", "1/3", "2/3", 0.3816]], "relaxed_in": "r²SCAN", "starting_structure": "a measured one from the Crystallography Open Database"}, "values": {"host_band_gap_eV": 5.6, "stable_charges": [0, -1], "further_charges_may_be_stable": true, "transition_levels": [{"charges": "0/-1", "above_valence_band_eV": 1.0, "below_conduction_band_eV": 4.6, "kind": "hole localised at the defect"}], "formation_energy_with_fermi_level_at_valence_band_top_eV": {"0": 2.25, "-1": 3.25}, "formation_energy_with_fermi_level_in_mid_gap_eV": 0.45, "growth_for_these_energies": {"favours_the_defect": "most", "chemical_potentials_from_elements_at_0_K_eV": {"Mg": -0.85, "Al": -2.23}, "in_equilibrium_with": ["N₂ gas at 1000 K and 1 bar", "solid Mg₃N₂ from the Materials Project"]}, "unpaired_electrons": {"0": 1, "-1": 0}, "capture_of_a_carrier": {"charge_before": 0, "captures": "electron", "zero_phonon_line_eV": 4.6, "relaxation_energy_eV": 0.65, "mean_phonon_energy_meV": 77, "huang_rhys_factor": 8.5, "classical_barrier_to_nonradiative_capture_eV": 5.95, "emission_peak_if_radiative_eV": 3.95, "emission_width_at_300_K_eV": 0.56}}, "measured": ["Measured on AlN (P63mc): defect level above the valence band 510 meV (for Mg, acceptor, approximate value, optical and electrical measurements).", "Measured on AlN (P63mc): defect level above the valence band 630 meV (for Mg, acceptor, activation energy).", "Measured on AlN (wurtzite, P63mc): defect level above the valence band 510 meV (for Mg, acceptor activation energy).", "Measured on AlN (P63mc): defect level above the valence band 630 meV (for Mg, acceptor).", "Measured on AlN (P63mc): defect level above the valence band 630 meV (for Mg, acceptor activation energy).", "Measured on AlN (wurtzite, P63mc): defect level above the valence band 0.51 eV (for Mg, acceptor activation energy)."], "ground_state": {"method": "r²SCAN", "program": "our DFT code", "energy_above_hull_meV_per_atom": 0, "magnetic_order": "none"}, "notes_on_the_results": {"notes": ["Aligned by the mean electrostatic potential, HSE06's valence-band top lies 0.67 eV below r²SCAN's, and its conduction-band bottom 0.02 eV above r²SCAN's, whose gap is 4.91 eV with the supercell's settings. Unless it is said below, a deep level stays put while those edges move, so its depth changes by that edge's shift.", "With r²SCAN, VASP also relaxed the states that are stable or nearly so in a larger supercell, of 156 atoms whose images lie 12.3 Å apart, and corrected them likewise. That changed their energies by +0.02 eV at 0 with the hole trapped and −0.01 eV at −1. The results include those changes, while the structures, the relaxation that follows a capture and any other state's energy are the first cell's. Counting from the valence-band top, the first cell alone gave (0/−1) at 1.03 eV.", "At the level (0/−1) the hole is localised on a single N (one with 3 Al and 1 Mg neighbours). Its energy is taken from the orbital that it empties, in the distorted cell with that orbital filled, since r²SCAN would spread it out, and moves with the valence-band top from r²SCAN to HSE06. It isn't known whether the defect can turn positive, since no starting structure put a second hole into the first one's distortion.", "At a charge of −1, it has 4 N at 2.02 Å, where Al had 4 N at 1.89 Å. At a charge of 0 the defect has the localised hole. 58% of its orbital is on one N, with 6% on another N nearby. The first N's 3 bonds to Al, of 1.85 Å, lengthen by 0.06 Å, and its bond to Mg, of 2.02 Å, lengthens by 0.12 Å.", "At a charge of 0 the defect can capture an electron from the conduction-band bottom, which frees 4.60 eV. The atoms then move, by 0.9 amu^½ Å in mass-weighted distance, and give 0.65 eV to phonons, so the emission peaks at 3.95 eV. Of that relaxation, 0.24 eV is the correction for the cell's size, mostly for the ions' polarisation beyond it. The motion and its forces are only those within the cell. By the forces that set off that motion, the phonons' mean energy is 77 meV, and so the Huang–Rhys factor is 8.5. That makes the band 0.53 eV wide at half its height in the cold, and 0.56 eV at 300 K. The two states' parabolas cross 5.9 eV up, which is the classical barrier to capture without light. Any error in HSE06's gap passes into these energies. Stiff modes rule the phonons' mean energy, so the Huang–Rhys factor is a lower bound. In our tests in GaN, this method's emission peaks were 0.15 to 0.9 eV too low.", "N₂ is taken as no richer than at 1000 K and 1 bar, and all else is at 0 K. With the Fermi level less than 2.35 eV below the conduction-band bottom its energy is below zero, so it would form until it had pushed the Fermi level back.", "Only the nearest neighbours are listed, so longer bonds may be left out. HSE06 often makes so wide a gap too narrow, by a few tenths of an eV or, in the widest, by over 2 eV, so levels may lie further from one edge or both than is given, and one just inside the true gap may be missed. The edges' error also passes into the formation energies of charged states, and of those with a shallow or localised carrier.", "The remaining notes are on the crystal's structure and ground state.", "Only estimates put some other structures of this formula higher, so one may still be lower. They rest partly on a stored DFT result in our DFT code's r²SCAN, and partly on structures that a learned potential relaxed, and DFT didn't."]}, "run_times": {"this_property": ["Our DFT code, r²SCAN single point (4 atoms, 320 k-points): 4 s on 4 vCPUs (AMD EPYC).", "Our DFT code, HSE06 single point (4 atoms, 144 k-points): 3 s on 16 vCPUs (AMD EPYC).", "Our DFT code, r²SCAN single point with band energies (4 atoms, 600 k-points, bands at 4 k-points): 4 s on 4 vCPUs (AMD EPYC).", "Our DFT code, r²SCAN DFPT Γ-point phonons, permittivity and Born charges with their ground state (4 atoms, 320 k-points, 320-point k-mesh for the density and further k-points of its own for the field's response): 8 s on 4 vCPUs (Intel Xeon).", "pydefect, finite-size charge corrections, 14 runs: 2 s each on 4 vCPUs (Intel Xeon), summing to 28 s.", "Its runs, timed or not, include those on the perfect crystal, and any on an element, but not those behind its hull of competing phases."]}}